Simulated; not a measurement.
{"formula": "Sc3GeTe2", "space_group": "Fddd", "property": "plasma frequency and Fermi velocity", "method": {"name": "r²SCAN", "program": "The DFT code and BoltzTraP2 26.3.1", "known_error": "In our tests on 28 metals, its plasma frequencies missed the measured ones by 13% in the median and were mostly too high, most of all in the magnets Fe and FeSn, at 1.7 and 2.6 times the measured."}, "notes": ["BoltzTraP2 interpolated the bands from 1187 irreducible k-points. The sums over the Fermi surface are at 300 K, without spin–orbit coupling. The plasma frequency is Drude's, unscreened. All electrons are taken to have one mean free path λ, which isn't calculated. Correlations that make electrons heavier are left out."], "structure": {"origin_choice": 2, "cell": {"a": 8.202, "b": 11.561, "c": 24.369}, "sites": [["Sc", "16e", 0.3449, 0.125, 0.125], ["Sc", "32h", 0.1099, 0.3605, 0.2138], ["Ge", "16g", 0.125, 0.125, 0.0415], ["Te", "16g", 0.125, 0.125, 0.3783], ["Te", "16g", 0.125, 0.125, 0.5442]], "relaxed_in": "r²SCAN", "starting_structure": "a calculated one from the Alexandria database"}, "values": {"plasma_frequency_eV": 2.92, "rms_fermi_velocity_1e5_m_per_s": 4.33, "resistivity_times_mean_free_path_1e-16_ohm_m2": 26.2, "lowest_plasma_frequency_eV": 2.84, "highest_plasma_frequency_eV": 2.98, "resistivity_times_mean_free_path_along_best_axis_1e-16_ohm_m2": 24.7, "resistivity_times_mean_free_path_along_worst_axis_1e-16_ohm_m2": 28.9}, "ground_state": {"method": "r²SCAN", "program": "dft", "energy_above_hull_meV_per_atom": 0, "magnetic_order": "none"}, "notes_on_the_results": {"notes": ["The plasma frequency is 2.98 eV along b, 2.94 along a and 2.84 along c, with a root mean square of 2.92. On their own k-mesh, these sums have 0.42 states per eV and atom at the Fermi level.", "The resistivity times λ is 24.7 × 10⁻¹⁶ Ω m² along b, 25.3 along a and 28.9 along c, with a harmonic mean of 26.2."]}, "run_times": {"this_property": ["r²SCAN single point with band energies, 10 runs (24 atoms, 96 k-points): from 22 s (bands at 30 k-points) to 3.4 min (bands at 594 k-points) on 16 vCPUs (AMD EPYC), summing to 18 min.", "BoltzTraP2, band interpolation and Boltzmann transport, 5 runs (24 atoms, 8 bands): from 3 s (77 irreducible k-points) to 8 s (1,187 irreducible k-points) on 4 vCPUs (Intel Xeon), summing to 21 s.", "Together these used 4.8 vCPU-hours."]}}